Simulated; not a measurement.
{"material": "amorphous Hf₁O₁.₇₁N₀.₁₉ on monolayer MoSe₂", "family": "amorphous insulators on monolayer channels", "design": {"channel": "MoSe2", "host": "Hf", "guest": null, "share": 0.3, "nitrogen": 0.1}, "what": "one periodic stack of amorphous Hf₁O₁.₇₁N₀.₁₉ and monolayer MoSe₂, with two interfaces", "formula": "Hf41Mo12H8N8O74Se24", "method": "A stack is periodic, with one perfect trigonal prismatic sheet of 12 formula units between the two faces of a film of the insulator. The film was melted and quenched alone by the learned potential PET-MAD, with every mass set to 25 u, and four hydrogens on each face, which extra anions balance (two H₂O in an oxide). Restraints kept it within 21 Å, the anions apart, and each hydrogen on an anion near its face. That potential, with D3's dispersion, laid the sheet on the film and set the stack's height. Then r²SCAN+rVV10 relaxed its atoms for up to about eight steps at Γ, and r²SCAN at one other k-point lined up the sheet and the film's middle by the potentials at their atoms. The insulator's edges are medians over 6 cells of the glass alone, which PET-MAD quenched and r²SCAN relaxed. They are from PBE0 with 1/ε∞ of exact exchange, in one snapshot of PET-MAD's zero-point and 300 K vibrations. The sheet is cut from the 2H crystal, as r²SCAN+rVV10 relaxes that. Its edges are the free sheet's in HSE06, each moved as spin–orbit coupling moves r²SCAN's. The code is our DFT code, but for the crystal, the spin–orbit shifts and the glass's ε∞, which are VASP's.", "check_against_measurements": {"summary": "This method failed its check, against 20 barriers for holes by photoemission on MoS₂ and WS₂ of one or more layers. A change of insulator was 1.31 eV off (root mean square), where 0.5 was allowed and predicting no change gives 1.28. The values were 1.0 eV off, and the worst, one each of TiO₂ and ZnO, 2.5 eV. Three changes of channel on silica were 0.95 eV off, against 0.57. Six conduction edges by internal photoemission were from 0.4 eV too low to 1.4 eV too high. These figures are from before hydrogen was tethered to the anions in the melt. The channel's gap, which the barrier for electrons subtracts, is unchecked, as are the density, the permittivity and the bonds.", "properties": {}}, "caveats": ["The barriers rest on the dipoles of the film's faces, which the potential and the assumed amount of hydrogen set, and the standard errors leave that out. The potential feels no long-range field, and nothing keeps a film unpolarised. So a stack's barriers are for the film's middle, between faces whose own can differ by 2 eV. An insulator that is grown on a sheet may meet it quite differently, and its screening of the sheet's gap isn't included.", "A stack has a gap if r²SCAN gives it over 0.3 eV at its one k-point. The others are averaged in, and the mean is unsound if they are the majority.", "By our own rule, a cell is partly crystallised if its cations' strongest Bragg peak is over half a perfect crystal's. Glassy ones have 0.15 to 0.4 of it, and some lie between.", "The hybrid's gaps of these glasses can miss those of real films by about 2 eV either way. Silica's is 9.9 eV against a measured 8.9 (Afanas'ev and Stesmans, 2000).", "The quick quench leaves defects in some films, such as molecules of water, or silicon with under four anions."], "this_stack": {"electron_barrier_ev": 1.918, "hole_barrier_ev": 1.579, "r2scan_gap_at_one_k_point_ev": 1.999}, "mean_of_all_stacks": {"electron_barrier_ev": 1.956, "hole_barrier_ev": 1.54, "percent_with_a_gap": 100.0}, "partly_crystallised": false, "strongest_bragg_peak_of_the_cations": 0.296, "closest_pair_across_without_hydrogen": {"atoms": "Se–O", "angstrom": 3.09}, "hydrogens_on_no_anion": 0, "oxygens_with_two_or_more_hydrogens": 0, "quench_ps": 13.8, "structure_from_learned_potential": {"lattice_angstrom": [[11.46, 0.0, 0.0], [-5.73, 9.924, 0.0], [0.0, 0.0, 24.566]], "sites_fractional": [["Mo", 0.1776, 0.6787, 0.0635], ["Se", 0.8425, 0.3437, 0.9973], ["Se", 0.8438, 0.3451, 0.1322], ["Mo", 0.3431, 0.0095, 0.0645], ["Se", 0.0088, 0.6773, 0.9967], ["Se", 0.0095, 0.6761, 0.1301], ["Mo", 0.1778, 0.1784, 0.0657], ["Se", 0.8429, 0.8446, 0.9972], ["Se", 0.845, 0.845, 0.1326], ["Mo", 0.3444, 0.5122, 0.0656], ["Se", 0.0115, 0.1781, 0.9977], ["Se", 0.0104, 0.1809, 0.1316], ["Mo", 0.5094, 0.8443, 0.0651], ["Se", 0.1784, 0.5109, 0.9968], ["Se", 0.1771, 0.5139, 0.1312], ["Mo", 0.5109, 0.3444, 0.067], ["Se", 0.1773, 0.0125, 0.9974], ["Se", 0.1771, 0.0103, 0.1313], ["Mo", 0.6777, 0.6786, 0.0654], ["Se", 0.3457, 0.345, 0.9999], ["Se", 0.3433, 0.3452, 0.1338], ["Mo", 0.8441, 0.0108, 0.0652], ["Se", 0.5107, 0.6778, 0.998], ["Se", 0.5107, 0.6791, 0.1328], ["Mo", 0.6768, 0.1775, 0.0654], ["Se", 0.3448, 0.8451, 0.9965], ["Se", 0.3418, 0.843, 0.1318], ["Mo", 0.8423, 0.5105, 0.0645], ["Se", 0.5106, 0.1792, 0.9982], ["Se", 0.5087, 0.1738, 0.1327], ["Mo", 0.0099, 0.8444, 0.0642], ["Se", 0.6747, 0.5102, 0.9983], ["Se", 0.6785, 0.5129, 0.1329], ["Mo", 0.0107, 0.3464, 0.0645], ["Se", 0.6774, 0.0112, 0.998], ["Se", 0.6769, 0.0103, 0.1322], ["O", 0.8695, 0.2148, 0.6751], ["O", 0.294, 0.3089, 0.8828], ["O", 0.4077, 0.528, 0.617], ["O", 0.0747, 0.3771, 0.4616], ["N", 0.099, 0.8237, 0.248], ["O", 0.8301, 0.0079, 0.3894], ["N", 0.8982, 0.8791, 0.5196], ["Hf", 0.5429, 0.711, 0.7733], ["Hf", 0.0738, 0.777, 0.6941], ["O", 0.4295, 0.7357, 0.6997], ["O", 0.6389, 0.4823, 0.3505], ["O", 0.1706, 0.2126, 0.4343], ["O", 0.2198, 0.0026, 0.5311], ["O", 0.4833, 0.5106, 0.4966], ["Hf", 0.8592, 0.2488, 0.5052], ["O", 0.4989, 0.0518, 0.7563], ["Hf", 0.8472, 0.9296, 0.7393], ["Hf", 0.6838, 0.121, 0.7197], ["O", 0.7613, 0.3302, 0.6006], ["N", 0.8228, 0.316, 0.7544], ["O", 0.3487, 0.2373, 0.777], ["Hf", 0.9995, 0.221, 0.4007], ["O", 0.4775, 0.7158, 0.3791], ["O", 0.8414, 0.7645, 0.3084], ["Hf", 0.0929, 0.5406, 0.5102], ["O", 0.0776, 0.9442, 0.4428], ["O", 0.5979, 0.0068, 0.6483], ["O", 0.0846, 0.1243, 0.3405], ["O", 0.7773, 0.1032, 0.5662], ["Hf", 0.7596, 0.4217, 0.6764], ["Hf", 0.9156, 0.7335, 0.4735], ["Hf", 0.5959, 0.136, 0.5943], ["O", 0.6673, 0.9351, 0.7333], ["Hf", 0.6157, 0.5275, 0.4341], ["Hf", 0.843, 0.5954, 0.3365], ["Hf", 0.2241, 0.8048, 0.3173], ["O", 0.4286, 0.7871, 0.8], ["O", 0.3768, 0.0948, 0.431], ["O", 0.2446, 0.6323, 0.3005], ["Hf", 0.3419, 0.5496, 0.3354], ["O", 0.6767, 0.9209, 0.3031], ["Hf", 0.2389, 0.8381, 0.5784], ["Hf", 0.227, 0.8956, 0.4556], ["O", 0.1373, 0.4415, 0.6824], ["O", 0.2876, 0.8058, 0.3983], ["O", 0.9533, 0.858, 0.6971], ["Hf", 0.4375, 0.802, 0.4456], ["Hf", 0.287, 0.4069, 0.4682], ["O", 0.1518, 0.3838, 0.7961], ["Hf", 0.5285, 0.4955, 0.6765], ["O", 0.8128, 0.2233, 0.4216], ["O", 0.1608, 0.7416, 0.7671], ["O", 0.0653, 0.8191, 0.6112], ["O", 0.046, 0.0676, 0.2386], ["O", 0.5273, 0.6046, 0.297], ["O", 0.3613, 0.8764, 0.5051], ["Hf", 0.0905, 0.2409, 0.2734], ["Hf", 0.6987, 0.4148, 0.5418], ["O", 0.4537, 0.7651, 0.5939], ["O", 0.6511, 0.1827, 0.5104], ["O", 0.0163, 0.3369, 0.5624], ["O", 0.6878, 0.7579, 0.5926], ["O", 0.5878, 0.8124, 0.4943], ["O", 0.1503, 0.4127, 0.361], ["Hf", 0.0835, 0.0721, 0.5069], ["O", 0.6769, 0.1376, 0.26], ["Hf", 0.6124, 0.8387, 0.6511], ["O", 0.5109, 0.2624, 0.5616], ["Hf", 0.5803, 0.171, 0.4337], ["N", 0.0597, 0.081, 0.5927], ["Hf", 0.2421, 0.1194, 0.3807], ["O", 0.6169, 0.3594, 0.457], ["Hf", 0.6646, 0.7693, 0.3412], ["O", 0.5763, 0.9873, 0.418], ["O", 0.1837, 0.6261, 0.5791], ["O", 0.3783, 0.9537, 0.2771], ["O", 0.9592, 0.1221, 0.7555], ["Hf", 0.4051, 0.159, 0.721], ["O", 0.6384, 0.6998, 0.6973], ["N", 0.927, 0.2352, 0.3216], ["Hf", 0.4851, 0.4023, 0.2962], ["O", 0.0767, 0.3953, 0.2413], ["O", 0.8848, 0.4409, 0.5079], ["O", 0.3838, 0.0267, 0.6055], ["Hf", 0.0235, 0.9338, 0.2947], ["O", 0.6746, 0.495, 0.6193], ["Hf", 0.0322, 0.4554, 0.3068], ["O", 0.2647, 0.2697, 0.5286], ["Hf", 0.3626, 0.8526, 0.7413], ["O", 0.4058, 0.4475, 0.3981], ["O", 0.0336, 0.6327, 0.3326], ["N", 0.7332, 0.7409, 0.4189], ["O", 0.4249, 0.5091, 0.7415], ["Hf", 0.7341, 0.0932, 0.343], ["Hf", 0.7758, 0.9096, 0.4641], ["Hf", 0.5079, 0.1448, 0.2818], ["O", 0.9353, 0.5867, 0.6897], ["O", 0.6199, 0.4244, 0.7232], ["O", 0.3759, 0.2637, 0.6588], ["Hf", 0.9431, 0.1745, 0.6106], ["N", 0.0856, 0.7204, 0.4957], ["O", 0.2444, 0.7695, 0.6613], ["O", 0.7427, 0.594, 0.5092], ["O", 0.3931, 0.2126, 0.3275], ["Hf", 0.0085, 0.3152, 0.7406], ["O", 0.5527, 0.3221, 0.2451], ["O", 0.8431, 0.4442, 0.2869], ["O", 0.8264, 0.966, 0.6519], ["O", 0.5952, 0.2124, 0.6749], ["Hf", 0.3225, 0.174, 0.585], ["Hf", 0.3196, 0.3813, 0.8079], ["Hf", 0.2811, 0.602, 0.6453], ["O", 0.8495, 0.5907, 0.4139], ["O", 0.7378, 0.8042, 0.7972], ["O", 0.4714, 0.571, 0.8388], ["O", 0.6128, 0.1856, 0.3509], ["Hf", 0.9192, 0.8824, 0.6068], ["O", 0.9329, 0.1156, 0.4806], ["N", 0.1632, 0.9366, 0.3472], ["O", 0.2968, 0.3755, 0.2852], ["Hf", 0.5203, 0.6588, 0.5525], ["O", 0.3022, 0.5965, 0.4824], ["O", 0.2566, 0.9687, 0.7178], ["H", 0.0325, 0.7433, 0.2252], ["H", 0.1669, 0.888, 0.2201], ["H", 0.7711, 0.3698, 0.2676], ["H", 0.6797, 0.0836, 0.2303], ["H", 0.7998, 0.3487, 0.7891], ["H", 0.1322, 0.6563, 0.7843], ["H", 0.3055, 0.2343, 0.8928], ["H", 0.4802, 0.5938, 0.8768]]}, "structure_after_r2scan": {"lattice_angstrom": [[11.46, 0.0, 0.0], [-5.73, 9.924, 0.0], [0.0, 0.0, 24.566]], "sites_fractional": [["Mo", 0.2611, 0.7171, 0.0616], ["Se", 0.9258, 0.3833, 0.994], ["Se", 0.9253, 0.3843, 0.1294], ["Mo", 0.4263, 0.0502, 0.0624], ["Se", 0.0934, 0.7176, 0.9942], ["Se", 0.0934, 0.7147, 0.1282], ["Mo", 0.26, 0.2184, 0.0629], ["Se", 0.9265, 0.8847, 0.9949], ["Se", 0.9259, 0.8826, 0.1302], ["Mo", 0.4262, 0.5508, 0.0624], ["Se", 0.0927, 0.2171, 0.9952], ["Se", 0.0938, 0.2206, 0.1301], ["Mo", 0.5934, 0.8843, 0.0625], ["Se", 0.2602, 0.5502, 0.9939], ["Se", 0.2597, 0.5511, 0.1301], ["Mo", 0.5931, 0.3841, 0.0631], ["Se", 0.2597, 0.0516, 0.995], ["Se", 0.2599, 0.0507, 0.1304], ["Mo", 0.7597, 0.7171, 0.0623], ["Se", 0.4273, 0.3842, 0.9953], ["Se", 0.4266, 0.3854, 0.1306], ["Mo", 0.9269, 0.0508, 0.0633], ["Se", 0.5932, 0.7176, 0.9947], ["Se", 0.5931, 0.7173, 0.1301], ["Mo", 0.7599, 0.2169, 0.0621], ["Se", 0.4277, 0.8848, 0.9944], ["Se", 0.4263, 0.8833, 0.13], ["Mo", 0.9252, 0.5496, 0.0614], ["Se", 0.5927, 0.2176, 0.9949], ["Se", 0.5935, 0.2164, 0.1299], ["Mo", 0.0929, 0.8839, 0.0623], ["Se", 0.758, 0.55, 0.9945], ["Se", 0.7606, 0.551, 0.1304], ["Mo", 0.0931, 0.3852, 0.0621], ["Se", 0.7609, 0.0503, 0.9949], ["Se", 0.7598, 0.0509, 0.1305], ["O", 0.8418, 0.2029, 0.6735], ["O", 0.2638, 0.2873, 0.8844], ["O", 0.3812, 0.5122, 0.617], ["O", 0.0568, 0.3769, 0.4561], ["N", 0.0722, 0.8154, 0.2498], ["O", 0.8129, 0.0003, 0.3881], ["N", 0.8755, 0.8782, 0.5216], ["Hf", 0.5024, 0.6832, 0.7741], ["Hf", 0.0501, 0.7716, 0.6958], ["O", 0.3893, 0.7037, 0.6996], ["O", 0.6214, 0.4755, 0.3514], ["O", 0.1513, 0.2066, 0.4357], ["O", 0.1972, 0.9946, 0.5337], ["O", 0.4664, 0.4971, 0.4975], ["Hf", 0.8455, 0.2439, 0.5042], ["O", 0.4821, 0.0368, 0.7559], ["Hf", 0.8035, 0.9004, 0.743], ["Hf", 0.6683, 0.0959, 0.7211], ["O", 0.7504, 0.3307, 0.6025], ["N", 0.7968, 0.3099, 0.7534], ["O", 0.3261, 0.2141, 0.7783], ["Hf", 0.9826, 0.2165, 0.3992], ["O", 0.4522, 0.7047, 0.3796], ["O", 0.8203, 0.7581, 0.3109], ["Hf", 0.0741, 0.5359, 0.5077], ["O", 0.0605, 0.9428, 0.4451], ["O", 0.5817, 0.9891, 0.6475], ["O", 0.0711, 0.1226, 0.3403], ["O", 0.7859, 0.1226, 0.5715], ["Hf", 0.7384, 0.407, 0.6797], ["Hf", 0.8946, 0.7331, 0.4756], ["Hf", 0.5917, 0.1289, 0.5961], ["O", 0.6157, 0.8962, 0.7348], ["Hf", 0.6001, 0.5191, 0.4349], ["Hf", 0.8243, 0.59, 0.3369], ["Hf", 0.2005, 0.7958, 0.3184], ["O", 0.3875, 0.7601, 0.7998], ["O", 0.3585, 0.087, 0.4326], ["O", 0.2243, 0.6263, 0.2995], ["Hf", 0.322, 0.543, 0.333], ["O", 0.65, 0.9102, 0.3042], ["Hf", 0.2155, 0.8303, 0.5799], ["Hf", 0.2058, 0.8873, 0.4567], ["O", 0.0971, 0.3933, 0.67], ["O", 0.2655, 0.797, 0.3992], ["O", 0.9341, 0.8538, 0.7056], ["Hf", 0.4169, 0.7941, 0.4461], ["Hf", 0.2713, 0.3985, 0.4687], ["O", 0.1193, 0.3446, 0.7913], ["Hf", 0.4993, 0.4734, 0.6765], ["O", 0.7922, 0.2148, 0.4213], ["O", 0.139, 0.7393, 0.7681], ["O", 0.0431, 0.8194, 0.6142], ["O", 0.0223, 0.0607, 0.2394], ["O", 0.5097, 0.5968, 0.2979], ["O", 0.3375, 0.8651, 0.5054], ["Hf", 0.0748, 0.237, 0.2727], ["Hf", 0.6845, 0.4125, 0.5448], ["O", 0.4183, 0.7431, 0.595], ["O", 0.6361, 0.1648, 0.5114], ["O", 0.0206, 0.3522, 0.5558], ["O", 0.6578, 0.7439, 0.5922], ["O", 0.5651, 0.8063, 0.4972], ["O", 0.1312, 0.401, 0.3564], ["Hf", 0.0632, 0.0688, 0.5091], ["O", 0.6515, 0.1222, 0.2613], ["Hf", 0.5792, 0.8128, 0.6526], ["O", 0.5005, 0.2538, 0.5613], ["Hf", 0.5629, 0.1626, 0.4361], ["N", 0.0335, 0.0817, 0.5952], ["Hf", 0.2214, 0.1107, 0.3832], ["O", 0.6035, 0.351, 0.4586], ["Hf", 0.6426, 0.7617, 0.3428], ["O", 0.5609, 0.9763, 0.4198], ["O", 0.1576, 0.6194, 0.5779], ["O", 0.3532, 0.9453, 0.278], ["O", 0.8697, 0.0962, 0.7596], ["Hf", 0.3963, 0.1499, 0.7217], ["O", 0.607, 0.6756, 0.6993], ["N", 0.9072, 0.2285, 0.3206], ["Hf", 0.4658, 0.3932, 0.2972], ["O", 0.059, 0.3891, 0.2392], ["O", 0.8661, 0.4336, 0.5079], ["O", 0.3729, 0.0164, 0.6034], ["Hf", 0.0007, 0.9295, 0.2968], ["O", 0.6496, 0.4831, 0.6217], ["Hf", 0.0101, 0.4467, 0.3041], ["O", 0.2482, 0.2608, 0.53], ["Hf", 0.3394, 0.8381, 0.7399], ["O", 0.3865, 0.4386, 0.3984], ["O", 0.0125, 0.6215, 0.3345], ["N", 0.7075, 0.7352, 0.4219], ["O", 0.3927, 0.4818, 0.742], ["Hf", 0.714, 0.0851, 0.3432], ["Hf", 0.7517, 0.9061, 0.4648], ["Hf", 0.4857, 0.1345, 0.2841], ["O", 0.9115, 0.5795, 0.6911], ["O", 0.5853, 0.3947, 0.7238], ["O", 0.3586, 0.249, 0.6583], ["Hf", 0.9639, 0.2159, 0.6136], ["N", 0.0616, 0.7163, 0.4975], ["O", 0.2165, 0.7531, 0.6617], ["O", 0.7258, 0.5883, 0.5108], ["O", 0.3725, 0.2047, 0.3294], ["Hf", 0.9708, 0.2958, 0.7402], ["O", 0.5332, 0.3109, 0.2466], ["O", 0.8214, 0.4395, 0.2854], ["O", 0.7894, 0.9369, 0.6594], ["O", 0.584, 0.1962, 0.6752], ["Hf", 0.3138, 0.1642, 0.5838], ["Hf", 0.2913, 0.3537, 0.8081], ["Hf", 0.2511, 0.5836, 0.6419], ["O", 0.8287, 0.5919, 0.4147], ["O", 0.6942, 0.7745, 0.8002], ["O", 0.4329, 0.5445, 0.84], ["O", 0.5893, 0.1727, 0.3531], ["Hf", 0.8953, 0.8842, 0.6094], ["O", 0.9155, 0.1121, 0.4792], ["N", 0.1386, 0.9272, 0.3492], ["O", 0.2811, 0.3704, 0.2824], ["Hf", 0.4922, 0.6459, 0.551], ["O", 0.2903, 0.5886, 0.4856], ["O", 0.2438, 0.9613, 0.7146], ["H", 0.0018, 0.7341, 0.2287], ["H", 0.1398, 0.8752, 0.2209], ["H", 0.7452, 0.3709, 0.2653], ["H", 0.6512, 0.0587, 0.2354], ["H", 0.7719, 0.3389, 0.7887], ["H", 0.1084, 0.6631, 0.792], ["H", 0.2737, 0.214, 0.8977], ["H", 0.4428, 0.564, 0.8783]]}, "definitions": "The barrier for holes is the channel's valence edge less the insulator's, and that for electrons is the insulator's conduction edge less the channel's. By our own rule, the glass's valence edge passes over one filled level for every 20 anions, which in oxides usually puts it 0.2 to 0.7 eV under the highest, and with nitrogen can put it further. Its conduction edge passes over up to as many empty levels that are spread over fewer than ten atoms.", "run_times": ["r²SCAN and HSE06 on the channel in our DFT code, 2 runs (3 to 12 atoms): 10 to 58 s each on 16 vCPUs (AMD EPYC).", "melt, quench and vibrations of the glass with PET-MAD, 6 runs (99 atoms): 1,754 to 2,446 s each on 4 vCPUs (AMD EPYC).", "r²SCAN relaxation of the glass in our DFT code, 6 runs (99 atoms): 129 to 827 s each on 16 vCPUs (AMD EPYC, Intel Xeon).", "levels of the glass in our DFT code, once with HSE06 and twice with dielectric-dependent PBE0, 6 runs (99 atoms): 423 to 873 s each on 16 vCPUs (AMD EPYC, Intel Xeon).", "melt and quench of the film with PET-MAD, 16 runs (131 atoms): 1,026 to 1,591 s each on 4 vCPUs (AMD EPYC, Intel Xeon).", "relaxation of the sheet on the film with PET-MAD and D3, 16 runs (167 atoms): 233 to 711 s each on 4 vCPUs (AMD EPYC, Intel Xeon).", "r²SCAN+rVV10 relaxation of the stack in our DFT code, 16 runs (167 atoms): 104 to 283 s each on 16 vCPUs (AMD EPYC, Intel Xeon)."]}